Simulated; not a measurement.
{"series": "The ions of TaClₙBr2, in the gas", "what_changes": "the number of Cl ligands, n", "about": "These values are gathered from the members' own records, and the series may have further members that aren't given here. A pair of members is compared in the methods that have both. The methods disagree on it if two put it in opposite orders, each by more than any stated margin, and it's otherwise too close to tell if one is within that margin. Signs are counted likewise. A percentage is null where the mean size is within the margin. Agreement between methods doesn't show that they're right.", "quantities": [{"quantity": "the vertical ionisation energy, in eV", "methods_and_checks": ["Single points in PySCF, in a triple-zeta basis with diffuse functions (quadruple zeta for CCSD(T)), on ωB97X-D3(BJ) structures, with a shared spin–orbit shift and, unless the value is vertical, zero-point energy. A member may never have been made. The check that follows covers only the members that are marked as within it. On 24 measured vertical ionisation energies of transition metals' compounds (d⁰ and d¹⁰ halides and oxides, metallocenes and two carbonyls), ωB97M-V is off by a mean of 0.22 eV (2.3%), which passes the limit of 5% that was set beforehand, as do its trends."], "members": [{"member": "TaBr2", "note": "The doublet of TaBr2 lies too close to its quartet to be sure of its spin.", "ωB97M-V": 7.91, "PBE0-D3(BJ)": 7.91, "r²SCAN-D4": 7.85, "B2GP-PLYP-D3(BJ)": 7.78, "CCSD(T)": 7.88}, {"member": "TaClBr2", "note": "The methods disagree on the spin of TaClBr2: the singlet is lower in ωB97M-V, by up to 0.02 eV. The relaxed TaClBr2 is taken as the triplet in every method.", "ωB97M-V": 7.67, "PBE0-D3(BJ)": 7.58, "r²SCAN-D4": 7.46, "B2GP-PLYP-D3(BJ)": 7.42, "CCSD(T)": 7.5}, {"member": "TaCl2Br2", "ωB97M-V": 7.55, "PBE0-D3(BJ)": 7.38, "r²SCAN-D4": 7.23, "B2GP-PLYP-D3(BJ)": 7.19, "CCSD(T)": 7.3}, {"member": "TaCl3Br2", "ωB97M-V": 10.71, "PBE0-D3(BJ)": 10.34, "r²SCAN-D4": 10.09, "B2GP-PLYP-D3(BJ)": 10.62, "CCSD(T)": 10.69}], "agreement": {"margin": 0.05, "all methods": {"on_each_member's_sign": {"agree": 4, "disagree": 0}, "on_each_pair's_order": {"agree": 6, "disagree": 0}}, "PBE0-D3(BJ) against ωB97M-V": {"on_each_member's_sign": {"agree": 4, "disagree": 0}, "on_each_pair's_order": {"agree": 6, "disagree": 0}, "mean_difference": -0.158, "mean_absolute_difference_as_percent_of_the_mean_size": 1.9, "mean_absolute_difference_in_changes_between_members_as_percent_of_their_mean_size": 12.2}, "r²SCAN-D4 against ωB97M-V": {"on_each_member's_sign": {"agree": 4, "disagree": 0}, "on_each_pair's_order": {"agree": 6, "disagree": 0}, "mean_difference": -0.303, "mean_absolute_difference_as_percent_of_the_mean_size": 3.6, "mean_absolute_difference_in_changes_between_members_as_percent_of_their_mean_size": 18.4}, "B2GP-PLYP-D3(BJ) against ωB97M-V": {"on_each_member's_sign": {"agree": 4, "disagree": 0}, "on_each_pair's_order": {"agree": 6, "disagree": 0}, "mean_difference": -0.208, "mean_absolute_difference_as_percent_of_the_mean_size": 2.5, "mean_absolute_difference_in_changes_between_members_as_percent_of_their_mean_size": 9.6}, "CCSD(T) against ωB97M-V": {"on_each_member's_sign": {"agree": 4, "disagree": 0}, "on_each_pair's_order": {"agree": 6, "disagree": 0}, "mean_difference": -0.118, "mean_absolute_difference_as_percent_of_the_mean_size": 1.4, "mean_absolute_difference_in_changes_between_members_as_percent_of_their_mean_size": 8.5}}}, {"quantity": "the adiabatic ionisation energy, in eV", "methods_and_checks": ["Single points in PySCF, in a triple-zeta basis with diffuse functions (quadruple zeta for CCSD(T)), on ωB97X-D3(BJ) structures, with a shared spin–orbit shift and, unless the value is vertical, zero-point energy. A member may never have been made. Each ion has the lowest form that any start reached. Other isomers weren't searched for, and may lie lower. The check that follows covers only the members that are marked as within it. On 23 measured adiabatic ionisation energies of transition metals' compounds (small oxides, carbonyls, Cp compounds and three monofluorides), ωB97M-V is off by a mean of 0.22 eV (2.9%), which passes the limit of 5% that was set beforehand, as do its trends."], "members": [{"member": "TaBr2", "note": "The doublet of TaBr2 lies too close to its quartet to be sure of its spin.", "ωB97M-V": 7.58, "PBE0-D3(BJ)": 7.58, "r²SCAN-D4": 7.52, "B2GP-PLYP-D3(BJ)": 7.5, "CCSD(T)": 7.66}, {"member": "TaClBr2", "note": "The methods disagree on the spin of TaClBr2: the singlet is lower in ωB97M-V, by up to 0.02 eV. The relaxed TaClBr2 is taken as the triplet in every method.", "ωB97M-V": 7.4, "PBE0-D3(BJ)": 7.32, "r²SCAN-D4": 7.22, "B2GP-PLYP-D3(BJ)": 7.2, "CCSD(T)": 7.3}, {"member": "TaCl2Br2", "ωB97M-V": 7.15, "PBE0-D3(BJ)": 7.0, "r²SCAN-D4": 6.88, "B2GP-PLYP-D3(BJ)": 6.86, "CCSD(T)": 7.0}, {"member": "TaCl3Br2", "note": "TaCl3Br2⁺ has 1 new Br–Br contact at a bonding distance (2.76 Å). So this value isn't comparable with an intact ion's.", "ωB97M-V": 9.5, "PBE0-D3(BJ)": 9.37, "r²SCAN-D4": 9.36, "B2GP-PLYP-D3(BJ)": 9.48, "CCSD(T)": 9.55}], "agreement": {"margin": 0.05, "all methods": {"on_each_member's_sign": {"agree": 4, "disagree": 0}, "on_each_pair's_order": {"agree": 6, "disagree": 0}}, "PBE0-D3(BJ) against ωB97M-V": {"on_each_member's_sign": {"agree": 4, "disagree": 0}, "on_each_pair's_order": {"agree": 6, "disagree": 0}, "mean_difference": -0.09, "mean_absolute_difference_as_percent_of_the_mean_size": 1.1, "mean_absolute_difference_in_changes_between_members_as_percent_of_their_mean_size": 6.9}, "r²SCAN-D4 against ωB97M-V": {"on_each_member's_sign": {"agree": 4, "disagree": 0}, "on_each_pair's_order": {"agree": 6, "disagree": 0}, "mean_difference": -0.163, "mean_absolute_difference_as_percent_of_the_mean_size": 2.1, "mean_absolute_difference_in_changes_between_members_as_percent_of_their_mean_size": 9.3}, "B2GP-PLYP-D3(BJ) against ωB97M-V": {"on_each_member's_sign": {"agree": 4, "disagree": 0}, "on_each_pair's_order": {"agree": 6, "disagree": 0}, "mean_difference": -0.147, "mean_absolute_difference_as_percent_of_the_mean_size": 1.9, "mean_absolute_difference_in_changes_between_members_as_percent_of_their_mean_size": 12.9}, "CCSD(T) against ωB97M-V": {"on_each_member's_sign": {"agree": 4, "disagree": 0}, "on_each_pair's_order": {"agree": 6, "disagree": 0}, "mean_difference": -0.03, "mean_absolute_difference_as_percent_of_the_mean_size": 1.2, "mean_absolute_difference_in_changes_between_members_as_percent_of_their_mean_size": 11.6}}}, {"quantity": "the adiabatic electron affinity, in eV", "methods_and_checks": ["Single points in PySCF, in a triple-zeta basis with diffuse functions (quadruple zeta for CCSD(T)), on ωB97X-D3(BJ) structures, with a shared spin–orbit shift and, unless the value is vertical, zero-point energy. A member may never have been made. Each ion has the lowest form that any start reached. Other isomers weren't searched for, and may lie lower. The check that follows covers only the members that are marked as within it. On 36 measured adiabatic electron affinities of transition metals' compounds (mostly oxides and carbonyls, with only two halides), ωB97M-V is off by a mean of 0.20 eV (9.8%), which passes the limit of 12% that was set beforehand, as do its trends."], "members": [{"member": "TaBr2", "note": "The methods disagree on the spin of TaBr2⁻: the singlet is lower in r²SCAN-D4, by up to 0.07 eV. The relaxed TaBr2⁻ is taken as the triplet in every method. The doublet of TaBr2 lies too close to its quartet to be sure of its spin.", "ωB97M-V": 1.89, "PBE0-D3(BJ)": 1.52, "r²SCAN-D4": 1.39, "B2GP-PLYP-D3(BJ)": 1.73, "CCSD(T)": 1.78}, {"member": "TaClBr2", "note": "The methods disagree on the spin of TaClBr2: the singlet is lower in ωB97M-V, by up to 0.02 eV. The relaxed TaClBr2 is taken as the triplet in every method.", "ωB97M-V": 1.61, "PBE0-D3(BJ)": 1.61, "r²SCAN-D4": 1.54, "B2GP-PLYP-D3(BJ)": 1.5, "CCSD(T)": 1.61}, {"member": "TaCl2Br2", "ωB97M-V": 2.08, "PBE0-D3(BJ)": 1.93, "r²SCAN-D4": 1.85, "B2GP-PLYP-D3(BJ)": 1.87, "CCSD(T)": 1.98}, {"member": "TaCl3Br2", "ωB97M-V": 2.85, "PBE0-D3(BJ)": 2.59, "r²SCAN-D4": 2.44, "B2GP-PLYP-D3(BJ)": 2.53, "CCSD(T)": 2.7}], "agreement": {"margin": 0.05, "all methods": {"on_each_member's_sign": {"agree": 4, "disagree": 0}, "on_each_pair's_order": {"agree": 5, "disagree": 1}}, "PBE0-D3(BJ) against ωB97M-V": {"on_each_member's_sign": {"agree": 4, "disagree": 0}, "on_each_pair's_order": {"agree": 5, "disagree": 1}, "mean_difference": -0.195, "mean_absolute_difference_as_percent_of_the_mean_size": 9.3, "mean_absolute_difference_in_changes_between_members_as_percent_of_their_mean_size": 31.2}, "r²SCAN-D4 against ωB97M-V": {"on_each_member's_sign": {"agree": 4, "disagree": 0}, "on_each_pair's_order": {"agree": 5, "disagree": 1}, "mean_difference": -0.303, "mean_absolute_difference_as_percent_of_the_mean_size": 14.4, "mean_absolute_difference_in_changes_between_members_as_percent_of_their_mean_size": 37.6}, "B2GP-PLYP-D3(BJ) against ωB97M-V": {"on_each_member's_sign": {"agree": 4, "disagree": 0}, "on_each_pair's_order": {"agree": 6, "disagree": 0}, "mean_difference": -0.2, "mean_absolute_difference_as_percent_of_the_mean_size": 9.5, "mean_absolute_difference_in_changes_between_members_as_percent_of_their_mean_size": 17.4}, "CCSD(T) against ωB97M-V": {"on_each_member's_sign": {"agree": 4, "disagree": 0}, "on_each_pair's_order": {"agree": 6, "disagree": 0}, "mean_difference": -0.09, "mean_absolute_difference_as_percent_of_the_mean_size": 4.3, "mean_absolute_difference_in_changes_between_members_as_percent_of_their_mean_size": 11.8}}}, {"quantity": "the peak of the total cross section for ionisation by electrons, in Å²", "methods_and_checks": ["The binary-encounter-Bethe (BEB) model, on PySCF's Hartree–Fock orbitals with its threshold moved to DFT's ionisation energy, or on G₀W₀'s levels from ωB97X-D3(BJ). Both have core potentials beyond Ne. On 1 measured peak cross section of a transition metal's compound, BEB on Hartree–Fock's levels is off by 0.30 Å² (2.0%), but that is too few to judge."], "members": [{"member": "TaBr2", "note": "The doublet of TaBr2 lies too close to its quartet to be sure of its spin.", "BEB on Hartree–Fock's levels": 13.3, "BEB on G₀W₀'s levels": 14.4}, {"member": "TaClBr2", "note": "The methods disagree on the spin of TaClBr2: the singlet is lower in ωB97M-V, by up to 0.02 eV. The relaxed TaClBr2 is taken as the triplet in every method.", "BEB on Hartree–Fock's levels": 15.1, "BEB on G₀W₀'s levels": 17.1}, {"member": "TaCl2Br2", "BEB on Hartree–Fock's levels": 17.3, "BEB on G₀W₀'s levels": 19.9}, {"member": "TaCl3Br2", "BEB on Hartree–Fock's levels": 19.7, "BEB on G₀W₀'s levels": 22.9}], "agreement": {"BEB on G₀W₀'s levels against BEB on Hartree–Fock's levels": {"on_each_member's_sign": {"agree": 4, "disagree": 0}, "on_each_pair's_order": {"agree": 6, "disagree": 0}, "mean_difference": 2.22, "mean_absolute_difference_as_percent_of_the_mean_size": 13.6, "mean_absolute_difference_in_changes_between_members_as_percent_of_their_mean_size": 32.2}}}, {"quantity": "the mean static electronic polarisability, in Å³", "methods_and_checks": ["ωB97M-V without its VV10 term, in PySCF, with all electrons in x2c-TZVPPall and diffuse functions. The polarisability is the electronic part alone, from the dipole in small static fields. The check that follows covers only the members that are marked as within it. On 16 measured polarisabilities (of hydrides, halides, three metallocenes and OsO4), ωB97M-V is off by a mean of 0.31 Å³ (3.6%), which passes the limit of 6% that was set beforehand, as do its trends."], "members": [{"member": "TaBr2", "note": "The doublet of TaBr2 lies too close to its quartet to be sure of its spin.", "ωB97M-V": 13.4}, {"member": "TaClBr2", "note": "The methods disagree on the spin of TaClBr2: the singlet is lower in ωB97M-V, by up to 0.02 eV. The relaxed TaClBr2 is taken as the triplet in every method.", "ωB97M-V": 15.6}, {"member": "TaCl2Br2", "ωB97M-V": 17.2}, {"member": "TaCl3Br2", "ωB97M-V": 19.5}]}]}